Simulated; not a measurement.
{"formula": "V2Co3Ru", "space_group": "Cmmm", "property": "magnetic moments under pressure", "method": {"name": "r²SCAN, from cells of slightly less and more volume with the shape and atoms relaxed, at 0 K", "program": "dft", "known_error": "In our tests of r²SCAN on three strongly magnetic metals, the net moment's fall with pressure was within 12% of the measured one in two of them, but three times too small in YFe₂, and in 29 crystals whose d ln m/d ln V was 1 or more, another meta-GGA found no magnetic order in half, and typically differed by a factor of two in the rest."}, "notes": ["The remaining notes are on the crystal's structure and ground state.", "r²SCAN puts the magnetic metals Cr, Fe and Co too low in energy beside many of their compounds, so one that has been made can seem unstable, most of all where that element is among its competing phases.", "r²SCAN can give a metal moments that are too large, or that the real one lacks, and can choose the wrong order."], "values": {"log_moment_slope_with_log_volume": 2.6, "hydrostatic_bulk_modulus_GPa": 206}, "structure": {"cell": {"a": 3.649, "b": 11.065, "c": 3.531}, "sites": [["V", "4i", 0, 0.3374, 0], ["Co", "2c", 0.5, 0, 0.5], ["Co", "4j", 0, 0.167, 0.5], ["Ru", "2a", 0, 0, 0]], "relaxed_in": "r²SCAN", "starting_structure": "a calculated one from the Alexandria database"}, "ground_state": {"method": "r²SCAN", "program": "dft", "energy_above_hull_meV_per_atom": 107, "magnetic_order": "antiferromagnetic"}, "notes_on_the_results": {"notes": ["With 2% less and more volume (steps of 0.02 in ln V), and the shape and atoms relaxed, in the same magnetic order, the pressure changes by +4.29 and −3.96 GPa, which is a bulk modulus of 206 GPa. Each 1% of volume changes a by 0.41%, b by 0.38% and c by 0.21%.", "The integral of the spin density's size, which is 0.76 μB per atom, changes by −5.46% when squeezed and by +4.95% when stretched, so d ln m/d ln V is 2.60."]}, "run_times": {"this_property": ["r²SCAN relaxation in a fixed cell, 6 runs (12 atoms, 768 k-points, spin-polarised): from 46 s (1 step) to 93 s (3 steps) on 16 vCPUs (Intel Xeon), summing to 6.9 min."]}}